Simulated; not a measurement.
{"formula": "K2Ti(IO3)6", "space_group": "R-3", "property": "Bader charges", "method": {"name": "r²SCAN, with Bader's analysis of the density", "program": "our DFT code", "known_error": "In our tests on over 100 crystals, our DFT code's and VASP's mean charges of an element differed by 0.01 e in the median, and by about 0.3 e at most, in perchlorates, where our DFT code's match a calculation with all the electrons."}, "notes": ["Sites are numbered by element in the order of the structure's list, and are given only where an element's atoms differ by 0.05 e or more.", "A Bader charge is not an oxidation state: in a salt it's usually smaller, and in an alloy it also counts how the atoms share the space.", "Our own script averages the atoms' charges, and gives any maximum of the density on a bond between two like atoms of a non-metal or metalloid to those atoms.", "The values leave out spin–orbit coupling.", "The remaining notes are on the crystal's structure and ground state.", "In a wide-gap oxide of Ti, V, Nb, Ta, Mo or W, the gap in r²SCAN is typically 0 to 15% below the measured edge of absorption, by our tests."], "values": {"mean_charges_e": {"K": 0.9, "Ti": 2.4, "I": 2.72, "O": -1.14}, "charges_of_unlike_sites_e": {"O1": -1.13, "O2": -1.12, "O3": -1.17}, "mean_basin_volumes_Å3": {"K": 19.8, "Ti": 6.9, "I": 16.3, "O": 15.3}}, "structure": {"cell": {"a": 11.293, "c": 11.373}, "sites": [["K", "6c", 0, 0, 0.3243], ["Ti", "3a", 0, 0, 0], ["I", "18f", 0.0152, 0.4014, 0.7768], ["O", "18f", 0.0513, 0.5737, 0.3601], ["O", "18f", 0.0688, 0.5448, 0.1186], ["O", "18f", 0.0637, 0.1578, 0.1044]], "relaxed_in": "r²SCAN", "starting_structure": "a measured one from the Crystallography Open Database"}, "ground_state": {"method": "r²SCAN", "program": "our DFT code", "energy_above_hull_meV_per_atom": 0, "magnetic_order": "none"}, "run_times": {"this_property": ["Our DFT code, r²SCAN single point with Bader charges (27 atoms, 5×5×5 k-mesh): 17 s on 16 vCPUs (AMD EPYC)."]}}